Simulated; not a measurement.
{"title": "A matched pair for the selective deposition of Ru: Ru(EtCp)₂, with Hacac as the inhibitor, on oxidised Mo and on SiOCH", "precursor": "Ru(EtCp)₂ [bis(ethylcyclopentadienyl)ruthenium]", "inhibitor": "Hacac [acetylacetone (enol)]", "co-reactant": "H₂ [hydrogen]", "series": ["Selective deposition: Ru(EtCp)₂ [bis(ethylcyclopentadienyl)ruthenium], after Hacac [acetylacetone (enol)], on two surfaces. The first is each member in turn, and the second is methylated amorphous SiO₂ (a model of SiOCH), with 2.8 Si–CH₃ and 1.4 OH per nm²", "Selective deposition: Ru(EtCp)₂ [bis(ethylcyclopentadienyl)ruthenium], after each inhibitor, on two surfaces. The first is amorphous MoO₃ with 4.1 OH per nm² (a model of molybdenum's native oxide), and the second is methylated amorphous SiO₂ (a model of SiOCH), with 2.8 Si–CH₃ and 1.4 OH per nm²"], "method": "Plane-wave PAW DFT, on periodic slabs. Learned potentials quenched any glass and proposed the poses and paths, and r²SCAN+rVV10 refined the lowest, so it gives the structures, bond lengths and charges. The other functionals' energies are single points on those structures, with hybrids only where the slab has a gap. A lower pose or path may exist, and only a few sorts of first reaction were searched. On a layer those were up to three sorts at what is left of the surface, and one attack on the inhibitor.", "known_errors": "Such calculations failed our test of whether they predict a measured selectivity. A kinetic rule, which we fixed beforehand, turned their energies into a call of growth on one surface, on the other, or with no selectivity. It was right for 22 of 50 published cases (44%), where always saying “no selectivity” is right for 25. Of the 25 selective cases it got 6 and had 3 backwards, and it called 9 of the other 25 selective. Where all the functionals agreed it was right for 19 of 38. On 24 further cases it got 11, as does that same guess. This tests the slabs, the energies and that rule together, and says nothing of any one energy's accuracy. The simpler comparisons of rates that are given here weren't tested themselves, and neither they nor the methods' agreement should be read as a forecast of whether or where a film grows. Each surface is one small, ideal patch, which is taken to stay as it is. A rate is that of the most reactive site that was found, however scarce, so a face with few such sites can seem as reactive as one with many. Steps, grain boundaries, dirt, later reactions, the precursor's decomposition in the gas and the growth of nuclei are left out, so a ratio of first steps' rates isn't a film's selectivity. This method's transition states missed our check against measurements: r²SCAN+rVV10 put 18 of 19, mostly of small molecules on silicon and metals, lower against the gas than experiments do, and was off by 0.38 eV on average (76% of their mean size, or 3.7 decades in a rate at 250 °C), and rev-vdW-DF2 by 0.30 eV (59%). A second check judged r²SCAN+rVV10's mean errors by pass marks that we fixed beforehand. Its measurements are mostly of small molecules, and its desorptions mostly of weakly bound ones, near 200 K. The 55 free-energy barriers to desorption from metals were 22% off, mostly too high, which passes, but is no better than guessing one value for all (rev-vdW-DF2 was 30% off, mostly too low, and misses). Without Au and Ag r²SCAN+rVV10's error is 32%, which would miss. The 31 on bare oxides and graphite were 18% off, which passes (rev-vdW-DF2 was 29% off, and misses). The 20 prefactors of desorption were 1.5 decades off, mostly too high, which only just passes, but is no better than guessing one value for all. The 16 free-energy barriers to a first reaction on metals were 26% off, mostly too low, which misses (rev-vdW-DF2 was 26% off, mostly too low, and misses). The 14 free-energy barriers to a layer's decomposition on metals were 51% off, mostly too high, which misses, and is no better than guessing one value for all (rev-vdW-DF2 was 50% off, and misses). The worst was four times too high, in a perfect layer that left its fragments no free site, and 3 more layers gave no value. The 10 chances that a precursor reacts at a collision were 4.2 decades off, too high in 8, which misses, and is no better than guessing one value for all (rev-vdW-DF2 was 4.0 decades off, too high in 8, and misses). About half of those references are our estimates from the dose that saturates a face, whereas the calculation is for its best site. The 12 chances that H₂ or CH₄ reacts at a collision with a metal were 1.6 decades off, too high in 12, which passes (rev-vdW-DF2 was 1.0 decades off, too high in 10, and passes). The 43 full layers' densities were 27% off, which misses. On metals the outcome was right for 42 of 43 molecules that react on heating, and 18 of 27 that leave whole, which misses. Another 5 of its slowest cases hadn't ended. No rate was checked for a precursor of Mo, Ru or Hf, on a native oxide, or for any precursor on a layer. The SiOCH slab may not be in its lowest form. ", "definitions": "Energies are electronic ones, in eV, with no zero-point term. A binding energy, a top and a reaction energy count from the surface and the molecule apart, and are negative where they lie lower. A reaction's top is its highest saddle, or what stands in for one, and its products may lie higher still. Its barrier is that top above the whole molecule's bound state, as it's given. No barrier was searched between that state and the gas or a path's start, so the desorption barrier is taken as the binding's size. A reaction's values are those of the site where its path was followed, and its product may lie lower at another. A table of the fastest reaction's rates takes each method's own fastest at each temperature. But on a layer each reaction's way in from the gas was followed too, and gives the top where it's the harder step. A layer's loss counts from the intact layer, with any co-reactant apart. It's that of one of the better-held molecules, so a weaker one may go sooner, and the last ones later. A method that has no value for it is given r²SCAN+rVV10's in the fates. Those and the uptakes are a freshly dosed layer's, before any co-reactant. A star marks what is bound to the surface, and ·H a molecule or ligand that has taken up a hydrogen.", "rates": {"about": "Rates are by transition-state theory, from each named method's energies on r²SCAN+rVV10's structures, with a value for each temperature. The spread is the range of the methods' logarithms. rev-vdW-DF2 and optB88-vdW are close kin, so their agreement shows little. Gases are ideal, with their translation, rigid rotation, symmetry number and spin. Calculated vibrations are r²SCAN+rVV10's harmonic ones, of the whole molecule and of the surface's light atoms that it engages. A small imaginary one counts as real, and any under 50 cm⁻¹ is raised to that. Estimated vibrations come from a rule of ours, which turns a gas's rigid motions into soft vibrations and is fitted to calculated ones, so their prefactors are only typical ones. On 919 calculated states, most of them outside that fit, it misses the free energy's thermal part by 12% on average (about 13-fold in a rate at 280 °C), and by far more with bulky ligands, so it's shifted to match a like calculated state where there is one. For a bulky precursor that is bonded or reacting on an insulator's layer, that shift instead comes from fits of ours to how tightly its structure is held, made on about 4,000 calculated states. With each face left out in turn, they miss those states' thermal part by 5% on average (about threefold in a rate at 250 °C). They're less sure in the most crowded states, and at a top that is no saddle. Every site is taken to cover 0.2 nm², to match the calculated one, to ignore its neighbours and to trap each molecule that strikes it while it's empty. Desorption follows from that by detailed balance. “At once” marks a constant over kT/h, about 10¹³ s⁻¹, where this theory fails and no spread is given. A reaction's rate is how fast an unreacted site is converted for good, if that were its only reaction. A product can fall back until its by-product leaves, or until a further step uses it up, which is assumed to take a second. Only the time that a site spends unreacted is counted, so a rate can exceed that step's. A layer's group that leaves as a molecule counts as lost only once it's in the gas. The rate includes the wait for a molecule, so it can't exceed the collisions, and methods that all reach that limit may still differ on the barrier. Tunnelling, other conformers and a weakly bound molecule's free gliding are left out, so the spread isn't the whole error. These are single steps on an ideal face, and not rates of growth.", "celsius": [150, 250, 350], "pressures_Pa": {"precursor": 10, "inhibitor": 100, "co-reactant": 100}}, "surfaces": {"oxidised Mo": {"is": "amorphous MoO₃ with 4.1 OH per nm² (a model of molybdenum's native oxide)", "note": "This is one patch of 1.5 nm² of one glass, whose sites differ from each other and from other patches'. It has a hollow about 5 Å deep. All of its Mo is Mo(VI), where a real native oxide has lower oxides and the metal beneath it, which can take or give electrons.", "slab's_band_edges_from_the_vacuum_eV": {"r²SCAN+rVV10": {"highest_filled": -8.36, "lowest_empty": -6.07}, "HSE06-D3(BJ)": {"highest_filled": -9.15, "lowest_empty": -5.84}}}, "SiOCH": {"is": "methylated amorphous SiO₂ (a model of SiOCH), with 2.8 Si–CH₃ and 1.4 OH per nm²", "note": "This is one patch of 1.5 nm² of one glass, whose sites differ from each other and from other patches'. It has strained small rings, and hollows about 5 Å deep. Its methyls are all on top, where a real low-k film also has them inside, and often pores.", "slab's_band_edges_from_the_vacuum_eV": {"r²SCAN+rVV10": {"highest_filled": -7.73, "lowest_empty": -1.43}, "HSE06-D3(BJ)": {"highest_filled": -8.57, "lowest_empty": -1.24}}}}, "precursor_on_the_clean_surfaces": {"oxidised Mo": {"cell": "1.46 nm², 105 atoms before the gas, 1×1 k-points and 540 eV", "doubts": ["Some of these results are doubtful; see the notes after them."], "whole_molecule": {"held_by": "its charge, as an ion, with no bond or hydrogen bond, going by distances", "shortest_distances_Å": {"its H to the face's Mo": 3.08}, "bader_charge_of_the_bound_molecule_e": 0.97, "binding_energy_eV": {"r²SCAN+rVV10": -1.49, "rev-vdW-DF2": -1.18, "optB88-vdW": -1.64, "HSE06-D3(BJ)": -1.62, "spread": "0.46 eV (31%)"}, "vibrations": "calculated", "desorption": {"log10_prefactor_per_second_at_250_C": 16.7}}, "fastest_reaction_by_r²SCAN+rVV10_at_250_C": {"equation": "O–H* + Ru(EtCp)₂ → O–Ru(EtCp)* + EtCpH", "sort": "exchange of its EtCp with the face's O–H", "lengths_at_its_top_Å": {"O–H, parting": 2.06, "H–C, forming": 1.11, "Ru–O, forming": 2.85}, "desorption_barrier_of_the_by_product_eV": {"r²SCAN+rVV10": 1.32, "rev-vdW-DF2": 1.26, "optB88-vdW": 1.45, "HSE06-D3(BJ)": 1.18, "spread": "0.27 eV (20%)"}, "vibrations": "calculated", "log10_prefactor_per_second_at_250_C": 11.7}, "note_on_the_rates": "They take the molecule to wait as the bound ion, whose coverage isn't known. An empty site's rate, which is an upper limit, has a log10 of -0.9 at 250 °C in r²SCAN+rVV10.", "other_reactions": [{"equation": "Ru(EtCp)₂ → C₁₄H₁₇Ru* + H*, by C–H scission", "doubts": ["Some of these results are doubtful; see the notes after them."], "r²SCAN+rVV10": {"reaction_energy_eV": -1.27}, "notes_on_the_results": {"doubts": ["Another proposed path, which might be lower, came to nothing in DFT."]}}], "notes_on_the_results": {"doubts": ["In r²SCAN+rVV10 both the bound molecule and the face have gained spin, so an electron has probably moved between them, and the binding includes that.", "The bound molecule is an ion, with a Bader charge of +1.0 e and no bond to the face.", "D3's coefficients for Mo switch near these structures, by a step of about 0.18 eV for each such atom, so HSE06-D3(BJ)'s values are less sure.", "The program warned of the electronic state or energy of the bound molecule (changed order)."]}}, "SiOCH": {"cell": "1.45 nm², 109 atoms before the gas, 1×1 k-points and 540 eV", "whole_molecule": {"held_by": "no bond or hydrogen bond, going by distances", "shortest_distances_Å": {"its C to the face's H": 2.1}, "bader_charge_of_the_bound_molecule_e": 0.03, "binding_energy_eV": {"r²SCAN+rVV10": -0.84, "rev-vdW-DF2": -0.77, "optB88-vdW": -1.1, "HSE06-D3(BJ)": -0.97, "ωB97M-V": -0.9, "spread": "0.33 eV (39%)"}, "vibrations": "calculated", "desorption": {"log10_prefactor_per_second_at_250_C": 17.3}}, "fastest_reaction_by_r²SCAN+rVV10_at_250_C": {"equation": "O–H* + Ru(EtCp)₂ → O–Ru(EtCp)* + EtCpH", "doubts": ["Some of these results are doubtful; see the notes after them."], "sort": "exchange of its EtCp with the face's O–H", "lengths_at_its_top_Å": {"O–H, parting": 1.24, "H–C, forming": 1.35, "Ru–O, forming": 2.17}, "reaction_energy_with_the_by_product_in_the_gas_eV": {"r²SCAN+rVV10": 1.98, "rev-vdW-DF2": 1.89, "optB88-vdW": 1.57, "HSE06-D3(BJ)": 1.96, "ωB97M-V": 2.02, "spread": "0.45 eV (23%)"}, "desorption_barrier_of_the_by_product_eV": {"r²SCAN+rVV10": 1.73, "rev-vdW-DF2": 1.62, "optB88-vdW": 1.71, "HSE06-D3(BJ)": 1.57, "ωB97M-V": 1.57, "spread": "0.16 eV (9%)"}, "vibrations": "calculated", "log10_prefactor_per_second_at_250_C": 12.2, "notes_on_the_results": {"doubts": ["A stretch of its way has no located saddle, and a higher one may lie there."]}}}}, "inhibitor_on_the_clean_surfaces": {"oxidised Mo": {"cell": "1.46 nm², 105 atoms before the gas, 1×1 k-points and 540 eV", "doubts": ["Some of these results are doubtful; see the notes after them."], "whole_molecule": {"held_by": "1 bond between its O and the face's Mo and 1 hydrogen bond between its H and the face's O", "shortest_distances_Å": {"its O to the face's Mo": 2.24, "its H to the face's O": 2.02}, "its_most_stretched_bond": "C–O, by 4%", "bader_charge_of_the_bound_molecule_e": 0.17, "binding_energy_eV": {"r²SCAN+rVV10": -1.12, "rev-vdW-DF2": -0.87, "optB88-vdW": -1.15, "HSE06-D3(BJ)": -0.68, "ωB97M-V": -1.01, "spread": "0.47 eV (42%)"}, "vibrations": "calculated", "desorption": {"log10_prefactor_per_second_at_250_C": 18.5}}, "fastest_reaction_by_r²SCAN+rVV10_at_250_C": {"equation": "OH* + Hacac → acac* + H₂O", "doubts": ["Its rate, and any one energy for its whole equation, let the by-product leave as the product takes its settled form, which has more bonds to the face. No barrier to that was searched for, so the rate is an upper limit."], "sort": "condensation of its O–H with the face's O–H group", "lengths_at_its_top_Å": {"O–H, parting": 1.19, "H–O, forming": 1.21, "Mo–O, forming": 1.93}, "vibrations": "calculated", "log10_prefactor_per_second_at_250_C": 12.9}, "other_reactions": [{"equation": "Hacac → acac* + H*, by O–H scission", "doubts": ["Some of these results are doubtful; see the notes after them."], "r²SCAN+rVV10": {"reaction_energy_eV": -0.57}, "notes_on_the_results": {"doubts": ["At 250 °C its product mostly falls back.", "Its product is only a shoulder just past the saddle, and no settled form of it was found."]}}], "notes_on_the_results": {"doubts": ["D3's coefficients for Mo switch near these structures, by a step of about 0.17 eV for each such atom, so HSE06-D3(BJ)'s values are less sure.", "The relaxation of the bound molecule ran out of steps, with a largest force of 0.09 eV/Å."]}}, "SiOCH": {"cell": "1.45 nm², 109 atoms before the gas, 1×1 k-points and 540 eV", "whole_molecule": {"held_by": "1 hydrogen bond between its O and the face's H", "shortest_distances_Å": {"its O to the face's H": 1.67}, "bader_charge_of_the_bound_molecule_e": 0.04, "binding_energy_eV": {"r²SCAN+rVV10": -0.84, "rev-vdW-DF2": -0.79, "optB88-vdW": -1.01, "HSE06-D3(BJ)": -0.89, "ωB97M-V": -0.87, "spread": "0.22 eV (26%)"}, "vibrations": "calculated", "desorption": {"log10_prefactor_per_second_at_250_C": 17.5}}, "fastest_reaction_by_r²SCAN+rVV10_at_250_C": {"equation": "OH* + Hacac → acac* + H₂O", "doubts": ["Its top is the highest structure on the lowest way through all that DFT's search calculated, and may be no true saddle.", "Some of these results are doubtful; see the notes after them."], "sort": "condensation of its O–H with the face's O–H group", "lengths_at_its_top_Å": {"O–H, parting": 2.33, "Si–O, parting": 2.37, "H–O, forming": 0.98, "Si–O, forming": 1.65}, "reaction_energy_with_the_by_product_in_the_gas_eV": {"r²SCAN+rVV10": 0.31, "rev-vdW-DF2": 0.36, "optB88-vdW": 0.1, "HSE06-D3(BJ)": 0.22, "ωB97M-V": 0.09, "spread": "0.27 eV (87%)"}, "the_same_with_the_product_settled_to_a_lower_form_which_the_rates_do_not_use_eV": {"r²SCAN+rVV10": 0.0, "rev-vdW-DF2": 0.05, "optB88-vdW": -0.13, "HSE06-D3(BJ)": -0.03, "ωB97M-V": -0.12, "spread": "0.18 eV"}, "desorption_barrier_of_the_by_product_eV": {"r²SCAN+rVV10": 0.28, "rev-vdW-DF2": 0.21, "optB88-vdW": 0.26, "HSE06-D3(BJ)": 0.23, "ωB97M-V": 0.26, "spread": "0.07 eV (25%)"}, "vibrations": "calculated", "log10_prefactor_per_second_at_250_C": 11.7, "notes_on_the_results": {"doubts": ["An approximate top stands in for its transition state, so its rate is rough."]}}, "other_reactions": [{"equation": "Hacac → acac* + H*, by O–H scission, opening one of the face's Si–O bonds", "r²SCAN+rVV10": {"reaction_energy_eV": -1.02}, "notes_on_the_results": {"doubts": ["A path with a saddle 0.10 eV lower was passed over, for its poorer product or its other stages."]}}]}}, "inhibitor_layers": {"SiOCH": {"form": "a layer of C₅H₇O₂ from Hacac, held by O–Si bonds, in place of some of the face's OH (Hacac + OH* → C₅H₇O₂* + H₂O)", "doubts": ["Some of these results are doubtful; see the notes after them."], "molecules_in_the_cell": 1, "molecules_per_nm2": 0.7, "height_Å": 2.1, "bonds_to_the_face": {"O–Si": {"for_each_molecule": 2.0, "mean_Å": 1.8}}, "share_of_the_face_hidden_from_above": 0.25, "widest_opening_from_above_Å": 8.6, "face's_protons_left_in_the_cell": {"O–H": 1}, "energy_of_adding_the_first_eV": {"r²SCAN+rVV10": 0.0, "rev-vdW-DF2": 0.04, "optB88-vdW": -0.14, "HSE06-D3(BJ)": -0.03, "ωB97M-V": -0.12, "spread": "0.18 eV"}, "notes_on_the_results": {"doubts": ["By r²SCAN+rVV10 this form wouldn't be taken up in 100 s at 100 Pa and then stay for a second, between 100 and 300 °C, so the layer may not form.", "The layer that we call full hides 25% of the face, not counting the face's own groups, and has an opening 8.6 Å wide. Molecules in another form might fill that."]}}}, "precursor_on_a_full_layer": {"SiOCH": "It wasn't calculated, since this layer isn't shown to stay at any of these temperatures, by any of the methods."}, "precursor_on_a_layer_with_one_molecule_missing": {"SiOCH": "It wasn't calculated, since this layer isn't shown to stay at any of these temperatures, by any of the methods."}, "comparison": {"about": "These are calculated steps on ideal slabs, and no forecast of whether or where a film grows, even where the methods agree. A rule that we built on such steps called 22 of 50 published cases of selective deposition rightly (44%), where always saying “no selectivity” gets 25. What follows comes from the same states as the rates above. The precursor's uptake is how often an empty site gains it for at least a second. Where the bound molecule stays that long, every collision is assumed to count, less any that a calculated saddle before that state turns back. Otherwise it's the collisions times the chance of its likeliest reaction that leaves its central atom there. It has a range where a product can fall back or carry that atom off, or where the whole molecule, if it ignored its neighbours, would fill most sites but leaves within a second, as the further step that uses that state up takes a second or no time. Where r²SCAN+rVV10 has a by-product leave within that second, its calculated exit is the further step, and gives no range. By our own criterion the inhibitor stays where a lone molecule takes the layer's form within 100 s at 100 Pa, and then can't return to the gas within a second. A form that loses an H to a metal, or an acidic one to a bare metallic nitride's N or a metal's adsorbed O (whose hop to the metal is assumed), stays instead unless it's over 0.2 eV uphill in free energy, with that H adsorbed or gone as H₂ at 0.1 Pa, and always where we lack the H's energy. The layer is then taken to be complete, unless heat removes one of its molecules, or takes one over the top of a scission on a metal (other than a β hydrogen's), within a second, which may only thin it, and the precursor then has no rate. Nor has it where a form that wouldn't last crosses such a top, or loses one of two fragments other than H, sooner than it returns to the gas. Otherwise, where no form stays the surface is taken to be clean, though a few molecules may still break there, and where only another form does, whose layer wasn't calculated, the precursor has no rate. A layer is full by our own cut-off on what a further molecule gains, and a missing molecule's site is as it was before the inhibitor came. Further bonds, cross-links and reactions of a molecule's leftover ligands are left out, and only a few sorts of loss were searched. A form that has given off a by-product is assumed not to return, though on a hydroxylated oxide it might, by taking a neighbouring OH's proton.", "the_inhibitor's_fate": {"oxidised Mo": {"note": "These leave out its decomposition, which has no calculated rate.", "r²SCAN+rVV10": ["stays but may not fill its layer", "stays but may not fill its layer", "stays but may not fill its layer"], "rev-vdW-DF2": ["stays but may not fill its layer", "stays but may not fill its layer", "stays but may not fill its layer"], "optB88-vdW": ["stays", "stays", "stays"], "HSE06-D3(BJ)": ["stays but may not fill its layer", "stays but may not fill its layer", "stays but may not fill its layer"]}, "SiOCH": {"r²SCAN+rVV10": ["reacts too slowly to stay", "reacts too slowly to stay", "reacts too slowly to stay"], "rev-vdW-DF2": ["reacts too slowly to stay", "reacts too slowly to stay", "reacts too slowly to stay"], "optB88-vdW": ["reacts too slowly to stay", "reacts too slowly to stay", "reacts too slowly to stay"], "HSE06-D3(BJ)": ["reacts too slowly to stay", "reacts too slowly to stay", "reacts too slowly to stay"], "ωB97M-V": ["reacts too slowly to stay", "reacts too slowly to stay", "reacts too slowly to stay"]}}, "log10_of_the_precursor's_uptake_on_oxidised Mo_over_that_on_SiOCH": {"without the inhibitor": {"r²SCAN+rVV10": ["13.5 to 22.8", "13.6 to 18.6", 10.7], "rev-vdW-DF2": ["12.2 to 22.0", 11.4, 8.9], "optB88-vdW": ["14.4 to 18.1", "11.8 to 14.7", 9.2], "HSE06-D3(BJ)": ["19.5 to 22.8", "13.1 to 18.4", 10.6], "spread": [7.3, 7.2, 1.8]}}, "at_250_C": {"the inhibitor": "By r²SCAN+rVV10, on oxidised Mo the inhibitor stays but may not fill its layer, and on SiOCH it reacts too slowly to stay. On oxidised Mo the inhibitor has turned some of the face's metal into whole molecules that might leave, so it may etch the face rather than stay. On oxidised Mo the full layer's free energy is about 0.4 eV a cell above that of 4 of its 6 molecules, with its by-product at 0.1 Pa, so it may not fill. On oxidised Mo no rate is given for the layer's loss by heat. On SiOCH the inhibitor would react in about 10^4.7 s, so a longer dose or a slightly lower barrier would leave some of it. On SiOCH the inhibitor's own barrier is rough, as its top is no saddle.", "without the inhibitor": "By r²SCAN+rVV10, on oxidised Mo the precursor is taken up by reacting (O–H* + Ru(EtCp)₂ → O–Ru(EtCp)* + EtCpH), at about 10^-1 s⁻¹, or at about 10^4 s⁻¹ if the whole molecule, which is held as an ion, perhaps only one to a cell, but leaves within a second, is used up at once. On SiOCH the precursor is taken up by reacting (O–H* + Ru(EtCp)₂ → O–Ru(EtCp)* + EtCpH), at under 10^-10 s⁻¹. On SiOCH part of that reaction's way has no calculated top, so the rate may be too high. Its calculated uptake is at least tenfold faster on oxidised Mo by all 4 methods."}}, "run_times": {"about": "Measured hours of all the calculations that this pair draws on, most of which other records share. A card is a GPU.", "programs": ["dft", "dft", "PET-MAD-S 1.6.0", "simple-dftd3 1.7"], "r²SCAN+rVV10": {"core_hours": 2328.32, "card_hours": 1.58}, "rev-vdW-DF2": {"core_hours": 60.79}, "optB88-vdW": {"core_hours": 60.51}, "HSE06-D3(BJ)": {"core_hours": 256.93, "card_hours": 0.28}, "ωB97M-V": {"core_hours": 101.3, "card_hours": 0.41}, "searches, and other runs": {"core_hours": 701.94, "card_hours": 0.41}}}